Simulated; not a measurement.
{"formula": "Sr8Co3N8", "space_group": "C2/m", "property": "Bader charges", "method": {"name": "r²SCAN, with Bader's analysis of the density", "program": "our DFT code", "known_error": "In our tests on over 100 crystals, our DFT code's and VASP's mean charges of an element differed by 0.01 e in the median, and by about 0.3 e at most, in perchlorates, where our DFT code's match a calculation with all the electrons."}, "notes": ["Sites are numbered by element in the order of the structure's list, and are given only where an element's atoms differ by 0.05 e or more.", "A Bader charge is not an oxidation state: in a salt it's usually smaller, and in an alloy it also counts how the atoms share the space.", "Our own script averages the atoms' charges, and gives any maximum of the density on a bond between two like atoms of a non-metal or metalloid to those atoms.", "The remaining notes are on the crystal's structure and ground state.", "r²SCAN can choose the wrong magnetic order, or give one to a crystal that really has none."], "caution": "The crystal's structure or ground state is in some doubt; see the notes after the results.", "values": {"mean_charges_e": {"Sr": 1.44, "Co": 0.56, "N": -1.65}, "charges_of_unlike_sites_e": {"Co1": 0.21, "Co2": 0.74, "N1": -1.69, "N2": -1.63, "N3": -1.6, "N4": -1.67}, "mean_basin_volumes_Å3": {"Sr": 18.9, "Co": 18.8, "N": 18.7}}, "structure": {"cell": {"a": 18.733, "b": 5.272, "c": 7.509, "beta": 105.66}, "sites": [["Sr", "4i", 0.0958, 0, 0.4567], ["Sr", "4i", 0.171, 0, 0.9786], ["Sr", "4i", 0.2998, 0, 0.6847], ["Sr", "4i", 0.4668, 0, 0.2394], ["Co", "2a", 0, 0, 0], ["Co", "4i", 0.3124, 0, 0.2948], ["N", "4i", 0.0263, 0, 0.79], ["N", "4i", 0.221, 0, 0.3333], ["N", "4i", 0.3214, 0, 0.064], ["N", "4i", 0.3945, 0, 0.4917]], "relaxed_in": "r²SCAN", "starting_structure": "a calculated one from the Materials Project"}, "ground_state": {"method": "r²SCAN", "program": "our DFT code", "energy_above_hull_meV_per_atom": 0, "magnetic_order": "antiferromagnetic"}, "notes_on_the_results": {"notes": ["The remaining notes are on the crystal's structure and ground state.", "Calculated moments can open a gap as narrow as this crystal's in one that is really a metal, as r²SCAN's do in TaSe₂, though a real gap may also be wider."]}, "run_times": {"this_property": ["Our DFT code, r²SCAN single point with Bader charges (38 atoms, 60 k-points, spin-polarised): 92 s on 16 vCPUs (AMD EPYC)."]}}